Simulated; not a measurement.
{"formula": "Ta4Fe5Zn", "space_group": "P4/mmm", "property": "Bader charges", "method": {"name": "r²SCAN, with Bader's analysis of the density", "program": "our DFT code", "known_error": "In our tests on over 100 crystals, our DFT code's and VASP's mean charges of an element differed by 0.01 e in the median, and by about 0.3 e at most, in perchlorates, where our DFT code's match a calculation with all the electrons."}, "notes": ["Sites are numbered by element in the order of the structure's list, and are given only where an element's atoms differ by 0.05 e or more.", "A Bader charge is not an oxidation state: in a salt it's usually smaller, and in an alloy it also counts how the atoms share the space.", "Our own script averages the atoms' charges, and gives any maximum of the density on a bond between two like atoms of a non-metal or metalloid to those atoms.", "Electrons between the atoms, as in an electride, count as an atom's unless the density has a maximum there.", "The values leave out spin–orbit coupling.", "The remaining notes are on the crystal's structure and ground state.", "r²SCAN puts the magnetic metals Cr, Fe and Co too low in energy beside many of their compounds, so one that has been made can seem unstable, most of all where that element is among its competing phases.", "r²SCAN can give a metal moments that are too large, or that the real one lacks, and can choose the wrong order."], "caution": "The crystal's structure or ground state is in some doubt; see the notes after the results.", "values": {"mean_charges_e": {"Ta": 0.86, "Fe": -0.66, "Zn": -0.12}, "charges_of_unlike_sites_e": {"Fe1": -0.82, "Fe2": -0.81, "Fe3": -0.44}, "mean_basin_volumes_Å3": {"Ta": 14.5, "Fe": 13.7, "Zn": 12.8}}, "structure": {"cell": {"a": 3.065, "c": 14.824}, "sites": [["Ta", "2g", 0, 0, 0.1036], ["Ta", "2g", 0, 0, 0.3116], ["Fe", "1c", 0.5, 0.5, 0], ["Fe", "2h", 0.5, 0.5, 0.2066], ["Fe", "2h", 0.5, 0.5, 0.406], ["Zn", "1b", 0, 0, 0.5]], "relaxed_in": "r²SCAN", "starting_structure": "a guess, made by putting other elements into a known structure and scaling its cell"}, "ground_state": {"method": "r²SCAN", "program": "our DFT code", "energy_above_hull_meV_per_atom": 86, "magnetic_order": "antiferromagnetic"}, "notes_on_the_results": {"notes": ["The remaining notes are on the crystal's structure and ground state.", "Against the structure on which the magnetic orders were first compared, the lowest one's relaxation strains the crystal by up to 1.1% and shifts atoms by up to 0.12 Å."]}, "run_times": {"this_property": ["Our DFT code, r²SCAN single point with Bader charges (20 atoms, 338 k-points, spin-polarised): 1.8 min on 16 vCPUs (AMD EPYC)."]}}